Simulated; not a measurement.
{"formula": "Zr2Pt2In", "space_group": "P4_2/mnm", "property": "electric field gradients and quadrupole couplings", "method": {"name": "r²SCAN", "program": "dft", "known_error": "These runs use's own PAW data, which differ from the ground state's."}, "notes": ["The gradients are for atoms at rest. Vzz is the tensor's principal value of largest size. A coupling is the size of eQVzz/h, for the isotope's tabulated quadrupole moment Q (Stone, IAEA, INDC(NDS)-0833, 2021). A site's number counts its element's sites in the structure's order.", "Spin–orbit coupling is left out, which can move the gradients at and beside Pt and In. In our tests it moved some heavy elements' by next to nothing, and Bi's in Bi₂Se₃ by over half.", "We haven't compared a gradient at Pt with measurement, so the known error doesn't cover it."], "caution": "Some of these results are doubtful; see the notes after them.", "structure": {"cell": {"a": 7.524, "c": 6.861}, "sites": [["Zr", "4f", 0.1521, 0.1521, 0], ["Zr", "4g", 0.3152, 0.6848, 0], ["Pt", "8j", 0.3691, 0.3691, 0.2176], ["In", "4d", 0, 0.5, 0.25]], "relaxed_in": "r²SCAN", "starting_structure": "a guess, made by putting other elements into a known structure and scaling its cell"}, "values": {"sites": {"Zr1": {"Vzz_1e21_V_per_m2": 7.43, "asymmetry": 0.41, "isotope": "91Zr", "quadrupole_coupling_size_MHz": 31.6, "highest_NQR_line_MHz": 9.2}, "Zr2": {"Vzz_1e21_V_per_m2": 9.45, "asymmetry": 0.69, "isotope": "91Zr", "quadrupole_coupling_size_MHz": 40.2, "highest_NQR_line_MHz": 11.2}, "Pt": {"Vzz_1e21_V_per_m2": -11.8, "asymmetry": 0.89, "Vzz_axis": "at right angles to c (towards a neighbouring Pt)"}, "In": {"Vzz_1e21_V_per_m2": 8.15, "asymmetry": 0.0, "isotope": "115In", "quadrupole_coupling_size_MHz": 152, "highest_NQR_line_MHz": 25.3}}}, "ground_state": {"method": "r²SCAN", "program": "dft", "energy_above_hull_meV_per_atom": 0, "magnetic_order": "none"}, "notes_on_the_results": {"notes": ["By Löwdin's projections in the DFT code, Pt's d orbitals hold 8.92 electrons, and dxy + dx²−y² − (dxz + dyz)/2 − dz² is +0.03, with z along the axis of Vzz. These counts move charge from anions to cations, so they compare only between sites with like neighbours, and to about 0.03 electron. A positive imbalance makes Vzz more positive, but uneven p orbitals, which aren't counted, often outweigh it.", "The gradient at Pt is what is left of large parts that cancel.", "At Zr1, Zr2 and In, a coarser mesh of k-points may change the gradient by up to a quarter, or by 0.04 × 10²¹ V/m² where it is small.", "Where the asymmetry is near 1, Vzz's sign and axis say little."]}, "run_times": {"this_property": ["r²SCAN single point with electric field gradients (20 atoms, 490 k-points): 75 s on 4 vCPUs (Intel Xeon).", "r²SCAN single point with electric field gradients on a coarser k-mesh as a check (20 atoms, 250 k-points): 1.7 min on 4 vCPUs (Intel Xeon).", "r²SCAN single point (20 atoms, 250 k-points): 21 s on 16 vCPUs (AMD EPYC).", "Together these used 18 vCPU-minutes."]}}